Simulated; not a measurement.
{"formula": "Zr(PO4)F", "space_group": "C2/c", "property": "point defect", "of": {"defect": "O vacancy", "site": ["O", "8f", 0.1553, 0.0084, 0.408]}, "method": {"name": "r²SCAN supercell at one k-point, searched from several starting structures in PBEsol, corrected for its size, and set against HSE06's band edges", "program": "VASP 6.6.1, with our DFT code for the band edges and the permittivity, and pydefect 0.10.1 for the correction", "known_error": "Seven anion vacancies' levels were 0.6 eV from measured ones on average; formation energies were 0.5 eV off for Schottky and Frenkel pairs, nearly all in halides, and a like calculation of neutral oxygen vacancies was 0.8 eV off."}, "notes": ["The remaining notes are on the crystal's structure and ground state.", "The gap in r²SCAN is typically 20 to 30% too narrow, by our tests."], "caution": "Some of these results are doubtful; see the notes after them.", "structure": {"cell": {"a": 7.717, "b": 7.373, "c": 7.715, "beta": 117.81}, "sites": [["Zr", "4c", 0.25, 0.25, 0], ["P", "4e", 0, 0.1303, 0.25], ["O", "8f", 0.0978, 0.2494, 0.1585], ["O", "8f", 0.1553, 0.0084, 0.408], ["F", "4e", 0, 0.6632, 0.25]], "relaxed_in": "r²SCAN", "starting_structure": "a guess, made by putting other elements into another crystal's structure, and relaxing or resizing it with learned potentials"}, "values": {"host_band_gap_eV": 6.13, "stable_charges": [2, 0, -1], "transition_levels": [{"charges": "+2/0", "above_valence_band_eV": 3.27, "below_conduction_band_eV": 2.86}, {"charges": "0/-1", "above_valence_band_eV": 5.4, "below_conduction_band_eV": 0.73}], "formation_energy_with_fermi_level_at_valence_band_top_eV": {"+2": -4.93, "+1": -1.06, "0": 1.61, "-1": 7.01}, "formation_energy_with_fermi_level_in_mid_gap_eV": 1.21, "growth_for_these_energies": {"favours_the_defect": "most", "chemical_potentials_from_elements_at_0_K_eV": {"O": -3.41}, "in_equilibrium_with": ["the phases into which the crystal would decompose, in its place", "elemental P", "solid ZrP₂O₇ (structure by analogy)", "solid Zr₂O(PO₄)₂ from the Materials Project"]}, "opposite_growth": {"chemical_potentials_from_elements_at_0_K_eV": {"O": -1.1}, "in_equilibrium_with": ["the phases into which the crystal would decompose, in its place", "O₂ gas at 1000 K and 1 bar"], "adds_to_formation_energy_eV": 2.31}, "unpaired_electrons": {"+2": 0, "0": 0, "-1": 1}, "capture_of_a_carrier": {"charge_before": -1, "captures": "hole", "zero_phonon_line_eV": 5.4, "relaxation_energy_eV": 1.04, "mean_phonon_energy_meV": 87, "huang_rhys_factor": 12.0, "classical_barrier_to_nonradiative_capture_eV": 4.56, "emission_peak_if_radiative_eV": 4.36, "emission_width_at_300_K_eV": 0.73}}, "ground_state": {"method": "r²SCAN", "program": "our DFT code", "energy_above_hull_meV_per_atom": 7, "magnetic_order": "none"}, "notes_on_the_results": {"notes": ["Charges from +2 to −2 were calculated, in a supercell of 70 atoms whose images lie 10.7 Å apart. There, at one mean-value k-point, away from Γ, VASP relaxed ten defect structures with PBEsol, and then, with r²SCAN, the best at each charge that the defect held. A relaxation stops, often at its first step in the second functional, once it is predicted to gain under 4 meV more in the first or 8 meV in the second, and that gain is counted. One that runs out of steps may have up to 50 meV left. The size correction (after Kumagai and Oba) uses a static permittivity of 7.9 to 10.6 by axis. Of two sites it is on the one that is lowest at a charge of +2, by 0.42 eV in PBEsol. Its other charges were started only there, and on another site its levels may differ.", "Aligned by the mean electrostatic potential, HSE06's valence-band top lies 0.80 eV below r²SCAN's, and its conduction-band bottom 0.42 eV above r²SCAN's, whose gap is 4.91 eV with the supercell's settings. Unless it is said below, a deep level stays put while those edges move, so its depth changes by that edge's shift.", "The level (+2/0) takes more than one electron at once (negative U), and there the charge +1 lies 0.60 eV higher.", "At a charge of +2, one P atom nearby moves 1.2 Å away from the site, and then has 4 O at 1.50 to 1.66 Å. At a charge of 0, its nearest P (at first 1.54 Å away) moves about 0.45 Å inwards. At a charge of −1, with one unpaired electron and 86% of the atoms' spin on one Zr, its nearest P (at first 1.54 Å away) moves about 0.45 Å inwards.", "These energies put the crystal 7 meV per atom above its competing phases of other formulas, which is within the functional's error, so it is taken as level with them, which narrows the chemical potentials' range or fixes them.", "At a charge of −1 the defect can capture a hole from the valence-band top, which frees 5.40 eV. The atoms then move, by 2.1 amu^½ Å in mass-weighted distance, and give 1.04 eV to phonons, so the emission peaks at 4.36 eV. Of that relaxation, 0.43 eV is the correction for the cell's size, mostly for the ions' polarisation beyond it. The motion and its forces are only those within the cell. By the forces that set off that motion, the phonons' mean energy is 87 meV, and so the Huang–Rhys factor is 12. That makes the band 0.71 eV wide at half its height in the cold, and 0.73 eV at 300 K. The two states' parabolas cross 4.6 eV up, which is the classical barrier to capture without light. Any error in HSE06's gap passes into these energies. Stiff modes rule the phonons' mean energy, so the Huang–Rhys factor is a lower bound. The hole is taken from its band's edge, though by this method it first traps itself in this crystal, by 0.98 eV, which would lower the zero-phonon line by as much. In our tests in GaN, this method's emission peaks were 0.15 to 0.9 eV too low.", "These numbers aren't settled, and are only for information. With the Fermi level at the valence-band top, the formation energy came out at 13.60 eV at a charge of −2.", "F₂ and O₂ are taken as no richer than at 1000 K and 1 bar, and all else is at 0 K. With the Fermi level less than 2.46 eV above the valence-band top its energy is below zero, so it would form until it had pushed the Fermi level back.", "By this method, the last electron at a charge of −1 is bound hardly more deeply, if at all, than one that traps itself in the perfect crystal, which gains 0.76 eV with its self-interaction avoided. So it may belong or pass to the host, and that charge may not be stable. Only the nearest neighbours are listed, so longer bonds may be left out. HSE06 often makes so wide a gap too narrow, by a few tenths of an eV or, in the widest, by over 2 eV, so levels may lie further from one edge or both than is given, and one just inside the true gap may be missed. The edges' error also passes into the formation energies of charged states, and of those with a shallow or localised carrier."]}, "run_times": {"this_property": ["Our DFT code, r²SCAN single point (14 atoms, 45 k-points): 8 s on 4 vCPUs (Intel Xeon).", "Our DFT code, HSE06 single point with band energies (14 atoms, 45 k-points, bands at 5 k-points): 53 s on 16 vCPUs (Intel Xeon).", "Our DFT code, r²SCAN single point with band energies (14 atoms, 96 k-points, bands at 4 k-points): 11 s on 4 vCPUs (Intel Xeon).", "Our DFT code, r²SCAN DFPT Γ-point phonons, permittivity and Born charges with their ground state (14 atoms, 45 k-points, further k-points of its own for the field's response): 35 s on 16 vCPUs (Intel Xeon).", "pydefect, finite-size charge corrections, 13 runs: 1 to 3 s each on 4 vCPUs, summing to 29 s.", "Its runs, timed or not, include those on the perfect crystal, and any on an element, but not those behind its hull of competing phases."]}}